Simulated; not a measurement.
{"formula": "Na6CdCl8", "space_group": "Fm-3m", "property": "quasiparticle band gap", "method": {"name": "G₀W₀ from r²SCAN, without phonons or spin–orbit coupling, but for the values that name the coupling", "program": "dft", "known_error": "In our tests on 11 crystals to which it gave over 7 eV, G₀W₀ from r²SCAN missed the measured band gap by 0.45 eV on average and by up to 0.9, and was too wide in all five oxides and too narrow in three of four fluorides."}, "notes": ["For the gap with spin–orbit coupling, each band edge is moved as the coupling moves it in r²SCAN.", "Excitons absorb light below this gap: in our calculations on halides by 0.1 eV in a network with a narrow gap, as in PbI₂, and by 0.5 to 2.3 eV where the gap is wide or the complexes are separate, as in NaCl, LiF and Cs₂TiBr₆.", "The DFT code gives the quasiparticle levels, and our own scripts extrapolate them in plane waves and k-points and interpolate them onto a denser mesh of k-points."], "caution": "Some of these results are doubtful; see the notes after them.", "structure": {"cell": {"a": 11.217}, "sites": [["Na", "24d", 0, 0.25, 0.25], ["Cd", "4a", 0, 0, 0], ["Cl", "8c", 0.25, 0.25, 0.25], ["Cl", "24e", 0.2361, 0, 0]], "relaxed_in": "r²SCAN", "starting_structure": "a calculated one from the Materials Project"}, "values": {"band_gap_eV": 7.29, "gap_type": "direct, or nearly so", "valence_top_at": "Γ", "conduction_bottom_at": "Γ", "least_direct_gap_eV": 7.29, "numerical_error_eV": 0.07, "quasiparticle_weight_at_valence_top": 0.81, "quasiparticle_weight_at_conduction_bottom": 0.86, "gap_between_the_same_states_in_r²SCAN_eV": 4.87, "gap_between_the_same_states_with_bare_exchange_eV": 12.8, "band_gap_with_spin_orbit_eV": 7.29, "least_direct_gap_with_spin_orbit_eV": 7.29}, "ground_state": {"method": "r²SCAN", "program": "dft", "energy_above_hull_meV_per_atom": 0, "band_gap_eV": 4.87, "magnetic_order": "none"}, "notes_on_the_results": {"notes": ["Other k-points, in another valley or along a flat band, lie so near an edge in energy that whether the gap is direct is too close to tell. Taken at face value, the valence band is about as high at X as at Γ.", "On 16 k-points, with the screening and the empty bands cut off at 100 eV, G₀W₀'s gap is an unconverged 7.06 eV. Extrapolating the mesh, from 8 and 16 points, changes that by −0.02 eV. Extrapolating the basis, by runs with harder PAW files and cutoffs of up to 260 eV on a coarser mesh, and by a remainder that is fitted to higher cutoffs in small cells, changes it by +0.25 eV. The numerical error is about ±0.07 eV, mostly from the basis.", "Spin–orbit coupling changes r²SCAN's gap by under 0.02 eV."]}, "run_times": {"this_property": ["G₀W₀@r²SCAN quasiparticle energies with their ground state, 5 runs (15 atoms): from 11 s (1 k-point, 866 bands, 100 eV screening cutoff) to 46 s (16 k-points, 866 bands, 100 eV screening cutoff) on 4 vCPUs (Intel Xeon), summing to 2.4 min.", "G₀W₀@r²SCAN quasiparticle energies with their ground state (15 atoms, 1 k-point, 3,424 bands, 260 eV screening cutoff): 23 s on 16 vCPUs (AMD EPYC).", "r²SCAN single point with band energies (15 atoms, 3×3×3 k-mesh, bands at 1 k-point): 5 s on 4 vCPUs (Intel Xeon).", "r²SCAN+SOC single point with band energies (15 atoms, 3×3×3 k-mesh, with a search for the band edges over many further k-points): 7 s on 16 vCPUs (AMD EPYC).", "Together these used 18 vCPU-minutes."]}}